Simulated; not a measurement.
{"series": "Fluorite oxides with 1 Be on cation sites and 1 anion vacancy, in a cell of 32 formula units, as a (001) film at -2% strain", "what_changes": "the host", "about": "These values are gathered from the members' own records, and the series may have further members that aren't given here. A pair of members is compared in the methods that have both. The methods disagree on it if two put it in opposite orders, each by more than any stated margin, and it's otherwise too close to tell if one is within that margin. Signs are counted likewise. A percentage is null where the mean size is within the margin. Agreement between methods doesn't show that they're right.", "quantities": [{"quantity": "the monoclinic (P2₁/c) phase's energy over that of the polar phase in the film's named orientation, in meV per formula unit"}, {"quantity": "the tetragonal (P4₂/nmc) phase's energy over that of the polar phase in the film's named orientation, in meV per formula unit"}, {"quantity": "the best-oriented polar phase's energy over that of the polar phase in the film's named orientation, in meV per formula unit"}, {"quantity": "the polar phase's gap, in eV", "methods_and_checks": ["DFT, from structures that the learned potential PET-MAD proposed. Each semilocal functional has its own relaxations, and any other method is a single point on those of r²SCAN+rVV10. A film is a bulk cell, strained from its own composition's stress-free polar phase. The gap counts a defect's level. The nearest checks against measurements follow. The HSE06 gap, against a film of Hf0.5Zr0.5O2: 6% too high on 1 value (mark 10%). This met our marks."], "members": [{"member": "Hf0.5Zr0.5O2", "r²SCAN+rVV10": 4.31, "r²SCAN": 4.36, "PBEsol": 3.86, "LDA": 3.83, "HSE06": 5.48}, {"member": "HfO2", "r²SCAN+rVV10": 4.25, "r²SCAN": 4.34, "PBEsol": 3.8, "LDA": 3.74, "HSE06": 5.44}, {"member": "ZrO2", "r²SCAN+rVV10": 4.04, "r²SCAN": 4.13, "PBEsol": 3.63, "LDA": 3.62, "HSE06": 5.19}], "agreement": {"margin": 0.03, "all methods": {"on_each_member's_sign": {"agree": 3, "disagree": 0}, "on_each_pair's_order": {"agree": 2, "disagree": 0, "too_close_to_tell": 1}}, "r²SCAN against r²SCAN+rVV10": {"on_each_member's_sign": {"agree": 3, "disagree": 0}, "on_each_pair's_order": {"agree": 2, "disagree": 0, "too_close_to_tell": 1}, "mean_difference": 0.0767, "mean_absolute_difference_as_percent_of_the_mean_size": 1.8, "mean_absolute_difference_in_changes_between_members_as_percent_of_their_mean_size": 14.8}, "PBEsol against r²SCAN+rVV10": {"on_each_member's_sign": {"agree": 3, "disagree": 0}, "on_each_pair's_order": {"agree": 3, "disagree": 0}, "mean_difference": -0.437, "mean_absolute_difference_as_percent_of_the_mean_size": 10.4, "mean_absolute_difference_in_changes_between_members_as_percent_of_their_mean_size": 14.8}, "LDA against r²SCAN+rVV10": {"on_each_member's_sign": {"agree": 3, "disagree": 0}, "on_each_pair's_order": {"agree": 3, "disagree": 0}, "mean_difference": -0.47, "mean_absolute_difference_as_percent_of_the_mean_size": 11.2, "mean_absolute_difference_in_changes_between_members_as_percent_of_their_mean_size": 33.3}, "HSE06 against r²SCAN+rVV10": {"on_each_member's_sign": {"agree": 3, "disagree": 0}, "on_each_pair's_order": {"agree": 3, "disagree": 0}, "mean_difference": 1.17, "mean_absolute_difference_as_percent_of_the_mean_size": 27.9, "mean_absolute_difference_in_changes_between_members_as_percent_of_their_mean_size": 14.8}}}, {"quantity": "the barrier to uniform reversal by the tetragonal structure, in meV per formula unit"}, {"quantity": "the barrier to uniform reversal across the cation planes, in meV per formula unit"}, {"quantity": "the barrier on the lowest free path found, in meV per formula unit"}, {"quantity": "the polarisation that reverses by the tetragonal structure, in μC/cm²", "methods_and_checks": ["DFT, from structures that the learned potential PET-MAD proposed. Each semilocal functional has its own relaxations, and any other method is a single point on those of r²SCAN+rVV10. A film is a bulk cell, strained from its own composition's stress-free polar phase. The nearest checks against measurements follow, for r²SCAN+rVV10. The polarisation by the tetragonal route, against spontaneous ones inferred from Y-doped HfO2 films: 12% off on 3 values (mark 20%). This met our marks. That polarisation, against √3 times the remanent one of (111) HfO2 films with Ce, Y or Zr: 2.1 times as large on 5 values (mark 20%); the changes are 46% off; 2 of 2 go the right way. This missed our marks. A remanent value counts only the part of a film that is polar and switches."], "members": [{"member": "Hf0.5Zr0.5O2", "r²SCAN+rVV10": 50.6, "r²SCAN": 49.5, "PBEsol": 51.1, "LDA": 51.8}, {"member": "HfO2", "r²SCAN+rVV10": 55.7, "r²SCAN": 54.2, "PBEsol": 55.9, "LDA": 57.6}, {"member": "ZrO2", "r²SCAN+rVV10": 54.7, "r²SCAN": 52.9, "PBEsol": 54.6, "LDA": 55.2}], "agreement": {"margin": 0.3, "all methods": {"on_each_member's_sign": {"agree": 3, "disagree": 0}, "on_each_pair's_order": {"agree": 3, "disagree": 0}}, "r²SCAN against r²SCAN+rVV10": {"on_each_member's_sign": {"agree": 3, "disagree": 0}, "on_each_pair's_order": {"agree": 3, "disagree": 0}, "mean_difference": -1.47, "mean_absolute_difference_as_percent_of_the_mean_size": 2.7, "mean_absolute_difference_in_changes_between_members_as_percent_of_their_mean_size": 13.7}, "PBEsol against r²SCAN+rVV10": {"on_each_member's_sign": {"agree": 3, "disagree": 0}, "on_each_pair's_order": {"agree": 3, "disagree": 0}, "mean_difference": 0.2, "mean_absolute_difference_as_percent_of_the_mean_size": 0.5, "mean_absolute_difference_in_changes_between_members_as_percent_of_their_mean_size": 11.8}, "LDA against r²SCAN+rVV10": {"on_each_member's_sign": {"agree": 3, "disagree": 0}, "on_each_pair's_order": {"agree": 3, "disagree": 0}, "mean_difference": 1.2, "mean_absolute_difference_as_percent_of_the_mean_size": 2.2, "mean_absolute_difference_in_changes_between_members_as_percent_of_their_mean_size": 27.5}}}, {"quantity": "the polarisation that reverses across the cation planes, in μC/cm²", "methods_and_checks": ["DFT, from structures that the learned potential PET-MAD proposed. Each semilocal functional has its own relaxations, and any other method is a single point on those of r²SCAN+rVV10. A film is a bulk cell, strained from its own composition's stress-free polar phase. The nearest checks against measurements follow, for r²SCAN+rVV10. The polarisation by the tetragonal route, against spontaneous ones inferred from Y-doped HfO2 films: 12% off on 3 values (mark 20%). This met our marks. That polarisation, against √3 times the remanent one of (111) HfO2 films with Ce, Y or Zr: 2.1 times as large on 5 values (mark 20%); the changes are 46% off; 2 of 2 go the right way. This missed our marks. A remanent value counts only the part of a film that is polar and switches."], "members": [{"member": "Hf0.5Zr0.5O2", "r²SCAN+rVV10": 65.0, "r²SCAN": 65.9, "PBEsol": 65.1, "LDA": 65.8}, {"member": "HfO2", "r²SCAN+rVV10": 69.9, "r²SCAN": 70.7, "PBEsol": 69.8, "LDA": 70.3}, {"member": "ZrO2", "r²SCAN+rVV10": 68.6, "r²SCAN": 69.9, "PBEsol": 70.4, "LDA": 71.6}], "agreement": {"margin": 0.3, "all methods": {"on_each_member's_sign": {"agree": 3, "disagree": 0}, "on_each_pair's_order": {"agree": 2, "disagree": 1}}, "r²SCAN against r²SCAN+rVV10": {"on_each_member's_sign": {"agree": 3, "disagree": 0}, "on_each_pair's_order": {"agree": 3, "disagree": 0}, "mean_difference": 1.0, "mean_absolute_difference_as_percent_of_the_mean_size": 1.5, "mean_absolute_difference_in_changes_between_members_as_percent_of_their_mean_size": 10.2}, "PBEsol against r²SCAN+rVV10": {"on_each_member's_sign": {"agree": 3, "disagree": 0}, "on_each_pair's_order": {"agree": 2, "disagree": 1}, "mean_difference": 0.6, "mean_absolute_difference_as_percent_of_the_mean_size": 1.0, "mean_absolute_difference_in_changes_between_members_as_percent_of_their_mean_size": 38.8}, "LDA against r²SCAN+rVV10": {"on_each_member's_sign": {"agree": 3, "disagree": 0}, "on_each_pair's_order": {"agree": 2, "disagree": 1}, "mean_difference": 1.4, "mean_absolute_difference_as_percent_of_the_mean_size": 2.1, "mean_absolute_difference_in_changes_between_members_as_percent_of_their_mean_size": 53.1}}}]}